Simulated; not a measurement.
{"formula": "CsLiAuSb", "space_group": "R3m", "property": "electric field gradients and quadrupole couplings", "method": {"name": "r²SCAN+rVV10", "program": "dft", "known_error": "These runs use's own PAW data, which differ from the ground state's."}, "notes": ["The gradients are for atoms at rest. Vzz is the tensor's principal value of largest size. A coupling is the size of eQVzz/h, for the isotope's tabulated quadrupole moment Q (Stone, IAEA, INDC(NDS)-0833, 2021).", "Spin–orbit coupling is left out, which can move the gradients at and beside Au and Sb. In our tests it moved some heavy elements' by next to nothing, and Bi's in Bi₂Se₃ by over half.", "The remaining notes are on the crystal's structure and ground state.", "The ground state's two gaps alone don't show whether spin–orbit coupling has inverted the bands."], "caution": "Some of these results are doubtful; see the notes after them.", "structure": {"cell": {"a": 4.754, "c": 19.15}, "sites": [["Cs", "3a", 0, 0, 0], ["Li", "3a", 0, 0, 0.174], ["Au", "3a", 0, 0, 0.8151], ["Sb", "3a", 0, 0, 0.4944]], "relaxed_in": "r²SCAN+rVV10", "starting_structure": "a calculated one from the Alexandria database"}, "values": {"sites": {"Cs": {"Vzz_1e21_V_per_m2": -9.38, "asymmetry": 0.0, "isotope": "133Cs", "quadrupole_coupling_size_MHz": 0.778, "highest_NQR_line_MHz": 0.167}, "Li": {"Vzz_1e21_V_per_m2": 0.24, "asymmetry": 0.0, "isotope": "7Li", "quadrupole_coupling_size_MHz": 0.232, "highest_NQR_line_MHz": 0.116}, "Au": {"Vzz_1e21_V_per_m2": 38.8, "asymmetry": 0.0, "Vzz_axis": "along c", "isotope": "197Au", "quadrupole_coupling_size_MHz": 513, "highest_NQR_line_MHz": 256}, "Sb": {"Vzz_1e21_V_per_m2": -15.7, "asymmetry": 0.0, "isotope": "121Sb", "quadrupole_coupling_size_MHz": 206, "highest_NQR_line_MHz": 61.9}}}, "ground_state": {"method": "r²SCAN+rVV10", "program": "dft", "energy_above_hull_meV_per_atom": 42, "magnetic_order": "none"}, "notes_on_the_results": {"notes": ["By Löwdin's projections in the DFT code, Au's d orbitals hold 9.74 electrons, and dxy + dx²−y² − (dxz + dyz)/2 − dz² is −0.05, with z along the axis of Vzz. These counts move charge from anions to cations, so they compare only between sites with like neighbours, and to about 0.03 electron. A positive imbalance makes Vzz more positive, but uneven p orbitals, which aren't counted, often outweigh it.", "The gradient at Au is less sure than the known error says. Those of linear gold(I) were 11 to 38% too small, and those of square-planar gold(III) up to 1.9 mm/s off, most of all where the measured one is near zero.", "At Cs, Li and Sb, a coarser mesh of k-points may change the gradient by up to a quarter, or by 0.04 × 10²¹ V/m² where it is small.", "The remaining notes are on the crystal's structure and ground state.", "The ground state's bands, in r²SCAN+rVV10, touch or overlap only slightly, and that functional can close a real gap."]}, "run_times": {"this_property": ["r²SCAN+rVV10 single point with electric field gradients (4 atoms, 8,640 k-points): 4.4 min on 4 vCPUs (Intel Xeon).", "r²SCAN+rVV10 single point with electric field gradients on a coarser k-mesh as a check (4 atoms, 4,000 k-points): 1.8 min on 4 vCPUs (Intel Xeon).", "r²SCAN+rVV10 single point (4 atoms, 1,936 k-points): 26 s on 4 vCPUs (Intel Xeon).", "Together these used 27 vCPU-minutes."]}}